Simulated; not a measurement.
{"formula": "La8Rh5Ag", "space_group": "I-4", "property": "electric field gradients and quadrupole couplings", "method": {"name": "r²SCAN", "program": "dft", "known_error": "In our tests on 74 crystals, 83 quadrupole couplings of various elements lay typically 10% from the measured ones, and within 25% four times in five, though small ones can be far off."}, "notes": ["The gradients are for atoms at rest. Vzz is the tensor's principal value of largest size. A coupling is the size of eQVzz/h, for the isotope's tabulated quadrupole moment Q (Stone, IAEA, INDC(NDS)-0833, 2021). A site's number counts its element's sites in the structure's order."], "caution": "Some of these results are doubtful; see the notes after them.", "structure": {"cell": {"a": 9.176, "c": 8.892}, "sites": [["La", "8g", 0.052, 0.2979, 0.9238], ["La", "8g", 0.0611, 0.1833, 0.3286], ["Rh", "2a", 0, 0, 0], ["Rh", "8g", 0.1352, 0.2446, 0.6241], ["Ag", "2c", 0, 0.5, 0.25]], "relaxed_in": "r²SCAN", "starting_structure": "a calculated one from the Alexandria database"}, "values": {"sites": {"La1": {"Vzz_1e21_V_per_m2": -4.61, "asymmetry": 0.79, "Vzz_axis": "at 62° to its shortest bond (to Rh)", "isotope": "139La", "quadrupole_coupling_size_MHz": 23.0, "highest_NQR_line_MHz": 4.59}, "La2": {"Vzz_1e21_V_per_m2": -6.11, "asymmetry": 0.24, "Vzz_axis": "at 67° to its shortest bond (to Rh)", "isotope": "139La", "quadrupole_coupling_size_MHz": 30.4, "highest_NQR_line_MHz": 6.48}, "Rh1": {"Vzz_1e21_V_per_m2": -12.3, "asymmetry": 0.0}, "Rh2": {"Vzz_1e21_V_per_m2": -14.6, "asymmetry": 0.35}, "Ag": {"Vzz_1e21_V_per_m2": -9.32, "asymmetry": 0.0}}}, "ground_state": {"method": "r²SCAN", "program": "dft", "energy_above_hull_meV_per_atom": 4, "magnetic_order": "none"}, "notes_on_the_results": {"notes": ["At Rh1, Rh2 and Ag, a coarser mesh of k-points may change the gradient by up to a quarter, or by 0.04 × 10²¹ V/m² where it is small."]}, "run_times": {"this_property": ["r²SCAN single point with electric field gradients, 2 runs (14 atoms): 19 s (256 k-points) and 35 s (500 k-points) on 16 vCPUs (AMD EPYC)."]}}